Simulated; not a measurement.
{"formula": "K8ZnTl10", "space_group": "P4/nnc", "property": "refractive index and optical absorption", "method": {"name": "r²SCAN by independent particles, moved to HSE06's gap, without excitons, local fields, phonons or spin–orbit coupling", "program": "dft", "known_error": "In our test on PbTe, whose gap spin–orbit coupling nearly closes, this method falsely made it a solar cell of 28% efficiency."}, "notes": ["The remaining notes are on the crystal's structure and ground state.", "With spin–orbit coupling a gap in r²SCAN is usually too narrow, so it needn't be nearer the real one than the gap without."], "caution": "Some of these results are doubtful; see the notes after them.", "values": {"refractive_index_at_long_wavelengths": 4.24, "electronic_permittivity": 18.0, "refractive_index_at_589_nm": 3.75, "refractive_index_at_589_nm_by_polarisation": {"across c": 3.84, "along c": 3.55}, "birefringence_at_long_wavelengths": 0.085, "birefringence_at_589_nm": 0.289, "abbe_number": null, "onset_of_direct_absorption_at_1_per_μm_eV": 0.57, "onset_above_band_gap_eV": 0.26, "onset_of_direct_absorption_at_10_per_μm_eV": 1.19, "direct_absorption_at_589_nm_per_μm": 67, "efficiency_of_an_ideal_solar_cell_0.5_μm_thick_by_direct_absorption_percent": 4.9}, "structure": {"origin_choice": 2, "cell": {"a": 10.326, "c": 13.855}, "sites": [["K", "16k", 0.0462, 0.6752, 0.1041], ["Zn", "2a", 0.25, 0.25, 0.25], ["Tl", "4e", 0.25, 0.25, 0.041], ["Tl", "16k", 0.0104, 0.1552, 0.3389]], "relaxed_in": "r²SCAN", "starting_structure": "a measured one from the Crystallography Open Database"}, "ground_state": {"method": "r²SCAN", "program": "dft", "energy_above_hull_meV_per_atom": 0, "magnetic_order": "none"}, "notes_on_the_results": {"notes": ["Spin–orbit coupling takes much of r²SCAN's gap, so this spectrum, which lacks it, may be far from the real one.", "Every transition is moved up by 0.13 eV, which makes the least direct gap 0.35 eV, as in HSE06. The band gap in HSE06 is 0.30 eV, and without phonons nothing is absorbed between the two.", "The transition across r²SCAN's least direct gap, at Γ, is forbidden or nearly so: its Kane energy 2|p|²/m is under 0.01 eV. The first transition at that point whose mean Kane energy is 1 eV or more lies 0.78 eV higher.", "Some polarisation reaches 1 per μm at 0.51 eV, and at 0.63 eV all of them do, a spread of 0.12 eV. By axis, it is first reached at 0.51 eV across c and 0.63 eV along c.", "Up to 7 eV, the mean ε₂, smoothed by 0.1 eV, has peaks of 25 at 1.7 eV and 5.9 at 4.4 eV.", "Light of 589 nm lies above the direct gap, so the index there is the real part of a complex one, which we haven't tested and which can change fast with the wavelength. The mean index doesn't rise from 656 nm to 486, where it is 3.94 and 2.59, so it has no Abbe number.", "Sunlight (AM1.5G) offers 68.9 mA/cm² above the band gap of 0.30 eV, of which a film 500 nm thick on a mirror, with no reflection at its front, absorbs 64.6. With only the radiative loss of a perfect absorber with that gap, a film's efficiency would be 4.9%.", "With Tl, spin–orbit coupling could lower the edge by anything from almost nothing to about 1.2 eV, and no value from this spectrum is corrected for that. If p, d or f levels of Tl form a band edge, spin–orbit coupling mixes them, which can brighten a weak or forbidden transition, though not one that parity forbids, and can shrink the spread between polarisations.", "The onsets share the error of HSE06's gap. In our tests on 27 semiconductors to which it gave under 1 eV, HSE06 missed the measured gap by 0.2 eV on average.", "The remaining notes are on the crystal's structure and ground state.", "In r²SCAN, a gap as narrow as this crystal's is often half the real one, or less.", "Spin–orbit coupling takes the ground state's density of states at the Fermi level from 0.00 to 0.21 per eV per atom."]}, "run_times": {"this_property": ["HSE06 single point with band energies, 3 runs (38 atoms, 4 k-points, bands at 3 k-points): 33 to 40 s each on 32 vCPUs (Intel Xeon), summing to 1.9 min.", "r²SCAN single point with independent-particle optics (38 atoms, 36 k-points, 18-point k-mesh for the optics, 460 bands, k·p interpolation between the k-points): 90 s on 16 vCPUs (AMD EPYC).", "r²SCAN single point with independent-particle optics (38 atoms, 36 k-points, 1 k-point for the optics, 52 empty bands): 44 s on 16 vCPUs (AMD EPYC).", "Together these used 95 vCPU-minutes."]}}